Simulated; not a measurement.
{"formula": "V15Cr", "space_group": "Cmmm", "property": "magnetic ground state among collinear orders", "method": {"name": "r²SCAN", "program": "dft", "known_error": "On metals of V to Ni other than oxides and halides in our tests, it told rightly whether a magnet has a net moment or is an antiferromagnet in 82 of 96, made strong magnets' net moments 14% too large on average, and gave moments to 13 of 22 that have no magnetic order. Its competing phases and elements may have used any of our builds. Put on one zero, their energies agreed within 0.13 meV per atom in nine of ten, but about one magnetic run in fifty ended in another state."}, "notes": ["The moments are spins alone, and a site's is that within a sphere whose radius is about 0.4 of its atom's shortest bond.", "A label such as V1 counts that element's sites, in the structure's order.", "r²SCAN puts the magnetic metals Cr, Fe and Co too low in energy beside many of their compounds, so one that has been made can seem unstable, most of all where that element is among its competing phases.", "Plain r²SCAN's moments in the antiferromagnetic metals that we tested were about right where the measured ones are large, but 1 to 2 μB too high where those are about 2 μB or less. Plain r²SCAN also gives moments, small or large, to many metals that have no magnetic order."], "caution": "Some of these results are doubtful; see the notes after them.", "values": {"magnetic_order": "antiferromagnetic", "kind_of_order_is_decided_in_this_method": true, "net_moment_μB_per_formula_unit": 0.0, "site_moments_μB": {"V1": [0.88, -0.88], "V2": [1.06, -1.06], "V3": [0.23, -0.23], "V6": [0.61, -0.61], "V7": [0.23, -0.23], "Cr": [0.44, -0.44]}, "list_of_orders": [{"order": "the ground state's order (spins opposed in all of the Cr–V7 pairs at 2.53 Å and all of the V2–V6 pairs at 2.96 Å)", "energy_meV_per_magnetic_atom": -3.8}, {"order": "spins opposed in all of the V2–V6 pairs at 2.96 Å (0.7 μB on only 2/5 of the V and no moment on Cr)", "energy_meV_per_magnetic_atom": -1.8}, {"order": "spins opposed in all of the Cr–V7 pairs at 2.53 Å and all of the V1–V4 pairs at 2.58 Å (0.3 μB on only 73% of the V and 1.0 μB on Cr)", "energy_meV_per_magnetic_atom": 0}]}, "structure": {"cell": {"a": 5.965, "b": 8.457, "c": 8.401}, "sites": [["V", "2a", 0, 0, 0], ["V", "2b", 0.5, 0, 0], ["V", "2c", 0.5, 0, 0.5], ["V", "4e", 0.25, 0.25, 0], ["V", "4f", 0.25, 0.25, 0.5], ["V", "8n", 0, 0.2519, 0.2494], ["V", "8o", 0.2449, 0, 0.2595], ["Cr", "2d", 0, 0, 0.5]], "relaxed_in": "r²SCAN", "starting_structure": "a guess, made by putting other elements into another crystal's structure, and relaxing or resizing it with learned potentials"}, "ground_state": {"method": "r²SCAN", "program": "dft", "energy_above_hull_meV_per_atom": 5}, "notes_on_the_results": {"notes": ["By their coarse meshes of k-points, the list's energies can be several meV off.", "Spins are opposed in all of the V2–V6 pairs at 2.97 Å and in all of the V1–V2 pairs at 2.98 Å. The spins form alternating (120) layers, 1.7 Å apart.", "This is the lowest state found from 87 collinear starts. The list's distances and energies, per magnetic atom, are from rougher runs with fewer k-points, on the structure relaxed from parallel spins. With the two compared states relaxed and with the full k-points, this state lies 6.6 meV per magnetic atom below the state that parallel spins led to. Some spins of a parallel start turned over by themselves, so there is no relaxed parallel state to compare with. The list leaves out the state without moments, which lies at +3.0. The atoms that count as magnetic here are 2/5 of the V."]}}